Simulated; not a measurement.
{"formula": "KBa2PuO6", "space_group": "P2_1/c", "property": "effective masses", "method": {"name": "r²SCAN without spin–orbit coupling or phonons, as the bare bands' conductivity masses, averaged over each edge's carriers at 300 K", "program": "The DFT code and BoltzTraP2 26.3.1"}, "notes": ["A carrier's mass is the harmonic mean over directions.", "The distance to the next band is the least at one k-point, among the states within 0.1 eV of the edge.", "A density-of-states mass is that of one band with both spins which would hold as many carriers.", "The moments are held in their order, which a real crystal may have lost at 300 K. Another order, even of nearly the same energy, can halve or double a heavy mass.", "Values are capped at 50 mₑ. A heavier mass is only rough, and the interpolation's noise can make it far too light.", "In reality an actinide's 5f bands are much changed by spin–orbit coupling and by correlation, which are left out, so the figures for any edge that is made of them are only a rough guide.", "Coordinates of k are in the reciprocal axes of the conventional cell.", "The remaining notes are on the crystal's structure and ground state.", "A partly filled 5f shell has several states in r²SCAN, and a calculation can end in one that is up to 0.1 eV per atom above the lowest, with another gap and another ranking of the magnetic orders.", "r²SCAN puts the filled 5f levels of plutonium too high and the empty ones too low, so the real gap may be much wider than r²SCAN's, as it was by 1.5 to 2 eV in our tests of three dioxides.", "With spin–orbit coupling a gap in r²SCAN is usually too narrow, so it needn't be nearer the real one than the gap without.", "r²SCAN can choose the wrong magnetic order, or give one to a crystal that really has none."], "caution": "Some of these results are doubtful; see the notes after them.", "structure": {"cell": {"a": 6.22, "b": 6.435, "c": 10.776, "beta": 125}, "sites": [["K", "2a", 0, 0, 0], ["Ba", "4e", 0.2336, 0.0462, 0.7457], ["Pu", "2d", 0.5, 0, 0.5], ["O", "4e", 0.1994, 0.1715, 0.4597], ["O", "4e", 0.266, 0.7476, 0.4318], ["O", "4e", 0.3891, 0.0513, 0.2877]], "relaxed_in": "r²SCAN", "starting_structure": "a calculated one from the Alexandria database"}, "values": {"electron_mass_mₑ": 39, "electron_masses_by_direction_mₑ": {"along b": 23, "at 5° from the normal to the ab plane": 47, "at 5° from a": "over 50"}, "electron_density_of_states_mass_mₑ": 23, "effective_density_of_conduction_states_at_300_K_per_cm3": 2.7e+21, "conduction_bottom_at": "zone-boundary point k = (0.5, 0.5, −0.5)", "distance_to_the_next_conduction_band_of_its_spin_eV": 0.0, "distance_to_the_conduction_bottom_of_the_other_spin_eV": 0.14, "hole_mass_mₑ": 7.6, "hole_masses_by_direction_mₑ": {"at 9° from [10−1]": 6.5, "at 26° from [101]": 8.2, "along b": 8.3}, "hole_density_of_states_mass_mₑ": 8.3, "effective_density_of_valence_states_at_300_K_per_cm3": 6e+20, "valence_top_at": "Γ", "distance_to_the_next_valence_band_of_its_spin_eV": 0.0, "distance_to_the_valence_top_of_the_other_spin_eV": 0.1}, "ground_state": {"method": "r²SCAN", "program": "dft", "energy_above_hull_meV_per_atom": 0, "magnetic_order": "ferromagnetic", "kind_of_order_is_decided_in_this_method": false}, "notes_on_the_results": {"notes": ["Electrons, whose edge lies at the zone-boundary point k = (0.5, 0.5, −0.5): 22.6 mₑ along b, 46.6 at 5° from the normal to the ab plane and 82 at 5° from a, with a harmonic mean of 38.5. Their density-of-states mass, that of one band with both spins which would hold as many carriers as all their valleys do, is 22.7 mₑ. Two bands of one spin meet at the edge, to within 5 meV. The other spin's edge lies about 0.14 eV higher.", "HSE06 puts the conduction bottom at Γ, so the electrons' masses may differ from these.", "HSE06 puts the valence top at zone-boundary point k = (0, 0.5, 0), so the holes' masses may differ from these.", "A check of the slopes at some points suggests that the interpolation makes the electrons about 10% too heavy.", "The remaining notes are on the crystal's structure and ground state.", "The ground state's moments on plutonium are the spins alone, without the orbital moments that spin–orbit coupling brings. The real moments on plutonium, and their order, may be quite different, or they may vanish.", "The magnetic order is undecided, since the lowest states are too close to rank with confidence.", "The gap depends on the order: in r²SCAN and on the same k-points, another state, with opposed spins and no net moment, has a gap that is 0.05 eV wider."], "on_the_method": {"known_error": "We have no test on magnets or on bands as narrow as its electrons' and holes', whose masses depend strongly on the functional, and whose real carriers often hop as small polarons."}}, "run_times": {"this_property": ["r²SCAN single point with band energies, 5 runs (20 atoms, 120 k-points, spin-polarised): from 26 s (bands at 48 k-points) to 2.8 min (bands at 261 k-points) on 16 vCPUs, summing to 9.0 min.", "BoltzTraP2, band interpolation and Boltzmann transport (20 atoms, 32 bands, 563 irreducible k-points): 9 s on 4 vCPUs (AMD EPYC).", "Together these used 2.4 vCPU-hours."]}}